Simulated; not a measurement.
{"formula": "Mg14ZnMnO16", "space_group": "P4/mmm", "property": "altermagnetism and spin splitting", "method": {"name": "r²SCAN+U (U = 1.7 eV on Mn)", "program": "dft", "known_error": "Its classing of a given order agreed with a second analysis for all 137 antiferromagnets in our tests, so it is as sure as the calculated order and structure."}, "notes": ["These values belong to the calculated collinear order, which may well not be the real one, and another order would have others.", "The remaining notes are on the crystal's structure and ground state.", "In our tests on oxides of divalent Mn or Ni, the gap in r²SCAN with a U was mostly too narrow, by up to 1.8 eV.", "r²SCAN+U can choose the wrong magnetic order, or give one to a crystal that really has none."], "values": {"is_altermagnet": false, "largest_spin_moment_within_a_sphere_μB": 4.15}, "structure": {"cell": {"a": 8.456, "c": 4.228}, "sites": [["Mg", "2e", 0, 0.5, 0.5], ["Mg", "4k", 0.2488, 0.2488, 0.5], ["Mg", "4l", 0.2497, 0, 0], ["Mg", "4n", 0.2477, 0.5, 0], ["Zn", "1b", 0, 0, 0.5], ["Mn", "1d", 0.5, 0.5, 0.5], ["O", "1a", 0, 0, 0], ["O", "1c", 0.5, 0.5, 0], ["O", "2f", 0, 0.5, 0], ["O", "4j", 0.2499, 0.2499, 0], ["O", "4m", 0.2519, 0, 0.5], ["O", "4o", 0.2427, 0.5, 0.5]], "relaxed_in": "r²SCAN+U (U = 1.7 eV on Mn)", "starting_structure": "a calculated one from the Materials Project"}, "ground_state": {"method": "r²SCAN+U", "program": "dft", "energy_above_hull_meV_per_atom": 13, "magnetic_order": "antiferromagnetic"}, "notes_on_the_results": {"notes": ["In the calculated order, spins are opposed in all of the Mn–Mn pairs at 4.23 Å. The real crystal's pattern can be another.", "It isn't an altermagnet, since a translation takes one spin's atoms to the other's, which makes the two spins' bands the same at every k-point. None of the orders that were searched is one."]}}